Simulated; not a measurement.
{"formula": "InTa3O9", "space_group": "P2_1/m", "property": "Seebeck coefficient against doping and temperature", "of": {"carriers": "electrons"}, "method": {"name": "Boltzmann equation at a constant relaxation time, on HSE06's bands with spin–orbit coupling, as our own script fitted them to its levels and r²SCAN's", "program": "The DFT code and BoltzTraP2 26.3.1", "known_error": "In our only tests with gaps over 1 eV in r²SCAN, on three oxides and TiCoSb, whose gaps reach 2.2 eV, it fell short of all 14 measured coefficients, typically by a third. Our checks add no k-points between the lines that a note describes, so a value can occasionally be off by several times what they show, above all where many bands cross near an edge, as in a supercell."}, "notes": ["Each mass is that of one parabolic band with as many electrons and the same conductivity or Seebeck coefficient.", "The values without an axis are for grains of all orientations side by side. In so low a symmetry the axes are the conductivity's principal ones, which are found anew at each doping and temperature.", "While one sign of carrier conducts, the coefficient depends on how the relaxation time changes with energy, and not on its length. The second set of values has scattering in proportion to the density of states, which in doped crystals missed measurements by more, nearly always falling short, and sometimes had the wrong sign.", "Doping only moves the Fermi level in the static crystal's bands, which is crude at 10²¹ per cm³. Phonon drag and polarons are left out, and whether the crystal can be so doped or so heated isn't calculated.", "The remaining notes are on the crystal's structure and ground state.", "In a wide-gap oxide of Ti, V, Nb, Ta, Mo or W, the gap in r²SCAN is typically 0 to 15% below the measured edge of absorption, by our tests."], "caution": "Some of these results are doubtful; see the notes after them.", "structure": {"cell": {"a": 5.126, "b": 7.393, "c": 8.279, "beta": 91.99}, "sites": [["In", "2e", 0.0268, 0.25, 0.4411], ["Ta", "2a", 0, 0, 0], ["Ta", "4f", 0.474, 0.0078, 0.6964], ["O", "2e", 0.1083, 0.25, 0.9766], ["O", "2e", 0.3244, 0.25, 0.6502], ["O", "2e", 0.3955, 0.25, 0.3177], ["O", "4f", 0.15, 0.5691, 0.7854], ["O", "4f", 0.2552, 0.5527, 0.4718], ["O", "4f", 0.3287, 0.5601, 0.1204]], "relaxed_in": "r²SCAN", "starting_structure": "a calculated one from the Materials Project"}, "values": {"net_doping_per_cm3": [1e+18, 1e+19, 1e+20, 1e+21], "seebeck_coefficient_microvolt_per_K": {"300 K": [-497, -302, -129, -56], "600 K": [-601, -404, -217, -92], "900 K": [-669, -472, -280, -120]}, "seebeck_coefficient_with_scattering_by_density_of_states_microvolt_per_K": {"300 K": [-444, -250, -85, 20], "600 K": [-532, -335, -148, -3], "900 K": [-588, -390, -197, -31]}, "seebeck_coefficient_by_axis_microvolt_per_K": {"best conducting": {"300 K": [-498, -302, -129, -62], "600 K": [-603, -406, -220, -95], "900 K": [-670, -473, -281, -118]}, "second": {"300 K": [-498, -302, -129, -42], "600 K": [-595, -398, -210, -74], "900 K": [-656, -458, -265, -100]}, "third": {"300 K": [-493, -298, -127, -63], "600 K": [-606, -409, -226, -115], "900 K": [-693, -495, -306, -160]}}, "conductivity_over_relaxation_time_1e18_per_ohm_m_s": {"300 K": [0.029, 0.29, 2.7, 20], "600 K": [0.026, 0.26, 2.5, 18], "900 K": [0.021, 0.21, 2.0, 16]}, "conductivity_over_relaxation_time_by_axis_1e18_per_ohm_m_s": {"best conducting": {"300 K": [0.044, 0.44, 4.2, 33], "600 K": [0.04, 0.4, 3.8, 29], "900 K": [0.033, 0.33, 3.2, 25]}, "second": {"300 K": [0.03, 0.3, 2.8, 19], "600 K": [0.026, 0.26, 2.5, 16], "900 K": [0.021, 0.2, 2.0, 14]}, "third": {"300 K": [0.013, 0.13, 1.2, 9.8], "600 K": [0.011, 0.11, 1.1, 9.1], "900 K": [0.01, 0.1, 0.98, 8.5]}}, "fermi_level_above_the_conduction_band_bottom_eV": {"300 K": [-0.08, -0.02, 0.06, 0.26], "600 K": [-0.23, -0.11, 0.03, 0.23], "900 K": [-0.41, -0.23, -0.04, 0.2]}, "conductivity_mass_in_electron_masses": {"300 K": [0.97, 0.97, 1.0, 1.4], "600 K": [1.1, 1.1, 1.1, 1.5], "900 K": [1.3, 1.3, 1.4, 1.8]}, "seebeck_mass_in_electron_masses": {"300 K": [1.0, 1.0, 1.1, 1.9], "600 K": [1.1, 1.2, 1.2, 1.6], "900 K": [1.3, 1.3, 1.3, 1.5]}, "highest_power_factor_over_relaxation_time_1e10_W_per_m_K2_s": {"300 K": 6.4, "600 K": 16, "900 K": 24}, "doping_at_that_power_factor_per_cm3": {"300 K": 1e+21, "600 K": 8e+20, "900 K": 6e+20}, "seebeck_coefficient_at_that_power_factor_microvolt_per_K": {"300 K": -56, "600 K": -103, "900 K": -151}, "with_a_coefficient_of_at_least_100_microvolt_per_K": {"highest_power_factor_over_relaxation_time_1e10_W_per_m_K2_s": {"300 K": 4.5}, "doping_at_that_power_factor_per_cm3": {"300 K": 9e+19}, "seebeck_coefficient_at_that_power_factor_microvolt_per_K": {"300 K": -134}}, "gap_of_these_bands_eV": 4.49}, "ground_state": {"method": "r²SCAN", "program": "dft", "energy_above_hull_meV_per_atom": 55, "magnetic_order": "none"}, "notes_on_the_results": {"notes": ["The bands are r²SCAN's, corrected by a fit to HSE06's own levels at 38 k-points. Near the edges the fit misses a point that is left out of it by about 4 meV, on average.", "The bands have a gap of 4.49 eV, against a gap of 3.48 eV in r²SCAN with spin–orbit coupling.", "Within 0.3 eV of their bottom, the conduction bands have minima at the zone-boundary point k = (0.5, 0, −0.5) (one valley), at a point near k = (0, 0.25, 0.5) (2 valleys, 0.25 eV higher) and at Γ (one valley, 0.27 eV higher). Here k is in the reciprocal axes of the conventional cell. Valleys with a barrier of under 15 meV between them count as one. Where two bands cross, the interpolation can make the crossing look like a valley.", "The sums count the calculated bands' states within 1.2 eV of the band edges, with BoltzTraP2's limit on the Fermi function's argument (fd._FD_XMAX) set to 60. For the second set, our script finds the mean squared velocity at each energy in bins of 0.005 meV, on up to eight randomly shifted k-meshes.", "BoltzTraP2 interpolated the bands from 974 k-points that symmetry leaves distinct, and misses further points near the edges by about 2 meV. The crystal's lattice planes lie up to 8.3 Å apart, so each k-point near a band edge was put on a line of 12 across the zone, at right angles to those planes. As a check, the sums were repeated with lines of half as many, and with a Fourier series that is smoother from one line to the next, each time with other random shifts. That changes the given tables of Seebeck coefficients and conductivities by 3% or less, with a coefficient's size taken as at least 86 μV/K and at most 500.", "The highest power factor is sought among the dopings of 10¹⁷ to 10²¹ per cm³ that give the coefficient the carriers' own sign, and leave the Fermi level within 0.5 eV of the gap. At 300 K it is still rising at one of those limits. At 300 K its coefficient is under 100 μV/K in size, so the carriers' own conduction of heat would leave a poor thermoelectric.", "The remaining notes are on the crystal's structure and ground state.", "Learned potentials relaxed some other structures of this formula and put them higher, and DFT didn't calculate them, so one may still be lower."]}, "run_times": {"this_property": ["r²SCAN+SOC single point with band energies, 9 runs (26 atoms, 36 k-points): from 14 s (bands at 8 k-points) to 51 s (bands at 69 k-points) on 16 vCPUs (AMD EPYC), summing to 5.5 min.", "Gaussian-process model of a hybrid's correction to the bands, 3 runs: 2 to 3 s each on 4 vCPUs (AMD EPYC), summing to 7 s.", "HSE06+SOC single point with band energies, 5 runs (26 atoms, 18 k-points, bands at 6 k-points, light settings): 85 to 96 s each on 32 vCPUs (AMD EPYC), summing to 7.5 min.", "r²SCAN+SOC single point with band energies, 10 runs (26 atoms, 36 k-points): from 54 s to 5.2 min (both of those: bands at 66 k-points) on 16 vCPUs (Intel Xeon), summing to 18 min.", "BoltzTraP2, band interpolation and Boltzmann transport, 3 runs (26 atoms, 22 bands): from 34 s (974 irreducible k-points) to 41 s (623 irreducible k-points) on 4 vCPUs (Intel Xeon), summing to 1.9 min.", "BoltzTraP2, band interpolation and search for valleys (26 atoms, 22 bands, 314 irreducible k-points): 4 s on 4 vCPUs (Intel Xeon).", "Together these used 10 vCPU-hours."]}}